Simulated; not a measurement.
{"formula": "RbBiIn2Br6", "space_group": "R3", "property": "effective masses", "method": {"name": "r²SCAN+rVV10 without spin–orbit coupling or phonons, as the bare bands' conductivity masses, averaged over each edge's carriers at 300 K", "program": "The DFT code and BoltzTraP2 26.3.1"}, "notes": ["A carrier's mass is the harmonic mean over directions.", "The distance to the next band is the least at one k-point, among the states within 0.1 eV of the edge.", "Spin–orbit coupling on its heavy atoms can change the masses markedly.", "Coordinates of k are in the reciprocal axes of the conventional cell.", "The remaining notes are on the crystal's structure and ground state.", "Without spin–orbit coupling, the gap in r²SCAN+rVV10 of a compound of Pb, Bi or Po can be far wider than the real one, as it is in PbTe and Bi₂Te₃.", "With spin–orbit coupling a gap in r²SCAN+rVV10 is usually too narrow, so it needn't be nearer the real one than the gap without."], "caution": "Some of these results are doubtful; see the notes after them.", "structure": {"cell": {"a": 8.407, "c": 18.108}, "sites": [["Rb", "3a", 0, 0, 0], ["Bi", "3a", 0, 0, 0.4661], ["In", "3a", 0, 0, 0.2373], ["In", "3a", 0, 0, 0.7612], ["Br", "9b", 0.0106, 0.747, 0.363], ["Br", "9b", 0.008, 0.4012, 0.21]], "relaxed_in": "r²SCAN+rVV10", "starting_structure": "a calculated one from the Alexandria database"}, "values": {"electron_mass_mₑ": 1.7, "electron_masses_by_direction_mₑ": {"in the ab plane": 1.9, "along c": 1.5}, "electron_density_of_states_mass_mₑ": 1.7, "effective_density_of_conduction_states_at_300_K_per_cm3": 5.7e+19, "conduction_bottom_at": "zone-boundary point k = (0, 0, 1.5)", "distance_to_the_next_conduction_band_eV": 0.59, "hole_mass_mₑ": 4.3, "hole_masses_by_direction_mₑ": {"in the ab plane": 3.2, "along c": 14}, "hole_density_of_states_mass_mₑ": 7.6, "effective_density_of_valence_states_at_300_K_per_cm3": 5.3e+20, "valence_top_at": "near k = (0, 0, 0.83)", "distance_to_the_next_valence_band_eV": 0.21}, "ground_state": {"method": "r²SCAN+rVV10", "program": "dft", "energy_above_hull_meV_per_atom": 118, "magnetic_order": "none"}, "notes_on_the_results": {"notes": ["The remaining notes are on the crystal's structure and ground state.", "The crystal's relaxation moved far from the starting structure."], "on_the_method": {"known_error": "We have no test on bands as narrow as its holes', whose masses depend strongly on the functional, and whose real carriers often hop as small polarons."}}, "run_times": {"this_property": ["r²SCAN+rVV10 single point with band energies, 2 runs (10 atoms, 3×3×3 k-mesh): 6 s (bands at 1 k-point) and 10 s (bands at 30 k-points) on 4 vCPUs (AMD EPYC).", "r²SCAN+rVV10 single point with band energies, 4 runs (10 atoms, 3×3×3 k-mesh): from 5 s (bands at 49 k-points) to 37 s (bands at 320 k-points) on 16 vCPUs, summing to 74 s.", "BoltzTraP2, band interpolation and Boltzmann transport (10 atoms, 4 bands, 268 irreducible k-points): 4 s on 4 vCPUs (AMD EPYC).", "Together these used 21 vCPU-minutes."]}}